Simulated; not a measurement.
{"material": "amorphous Ge₃₇As₁₄Te₂₉Se₂₀", "family": "selector and phase-change alloys", "design": {"base": "Ge", "second": "Te", "second_percent": 29, "third": "As", "third_percent": 14, "fourth": "Se", "fourth_percent": 20}, "nominal_atomic_percent": {"As": 14.0, "Ge": 37.0, "Se": 20.0, "Te": 29.0}, "method": "One cell of this glass, which learned potentials quenched from the melt and DFT then relaxed. One cell's values scatter about the glass's. The melts were cooled under a load, which was chosen to bring six trial glasses near their measured densities. So fast a quench leaves more disorder than a real glass has, and the composition may really crystallise or unmix. VASP then calculated the cells in r²SCAN+rVV10 at one k-point, without spin. A cell counts as relaxed if no force is over 0.15 eV/Å. A learned potential proposes how the ions follow a strain or a field, and directions in which it slides are pinned. That can leave one cell's modulus a fifth too high. The moduli are Voigt's averages, an upper bound. Neighbours are counted within 0.4 Å of the sum of their covalent radii but not across four-membered rings, and their means are over the atoms. The mean bond length averages each kind of bond's median. The formation energy is from the elements' crystals and molecules, whose runs had their own cutoff and k-meshes, with no correction. The electrons' responses are plain r²SCAN's. The spectrum is of independent electrons on a finer mesh, with the empty bands raised by HSE06's shift. Tauc's line is fitted where α is 100,000 to 400,000 per cm. The index is at 1550 nm, from that spectrum alone. The index leaves out the defects' absorption, below the Tauc gap or under 0.25 eV in r²SCAN. A nearly gapless cell's index can be a fifth from the others'.", "check_against_measurements": {"summary": "Against measurements on chalcogenide films and glasses, this method's mean error, and its root-mean-square error in a change, were: density 3% low and 4% (32 cases, and 1 with no value); Young's modulus 14% low and 20% (32 cases); index 7% high and 11% (18 cases); dielectric constant κ 4% high and 24% (8 cases, and 2 with no value); Tauc gap 22% low and 29% (27 cases). Over amorphous materials of all sorts, they were 1% high and 2% for 50 bond lengths, and 1% high and 13% for 53 coordination numbers. Between like materials the Tauc gap did no better than predicting no change. There were too few cases to judge dielectric constant κ. No formation energy or thermal conductivity was compared.", "properties": {"density": {"bar": "met", "least_change_taken_as_resolved": "10%"}, "Young's modulus": {"bar": "missed, with an error in a change of 20%, against a bar of 13% and 44% for predicting no change", "least_change_taken_as_resolved": "22%"}, "refractive index": {"bar": "missed, with an error in a change of 11%, against a bar of 3.5% and 22% for predicting no change", "least_change_taken_as_resolved": "13%"}, "mean bond length": {"bar": "missed, with an error in a change of 2.7% among films, against a bar of 2% and 22% for predicting no change", "least_change_taken_as_resolved": "4%"}, "mean coordination number": {"bar": "missed, with an error in a change of 13% (15% among films), against a bar of 10% and 69% for predicting no change", "least_change_taken_as_resolved": "17%"}}, "failed": {"Tauc gap, between like materials": "an error in a change of 29%, against a bar of 9% and 24% for predicting no change"}}, "atoms_in_the_cell": {"As": 14, "Ge": 37, "Se": 20, "Te": 29}, "density_g_per_cm3": 5.179, "youngs_modulus_gpa": 29.907, "mean_coordination": 2.8, "mean_bond_length_angstrom": 2.546, "formation_energy_ev_per_atom": -0.012, "bulk_modulus_gpa": 21.878, "shear_modulus_gpa": 11.754, "failures": [], "structure_from_the_learned_potential": {"cubic_cell_side_angstrom": 14.246, "positions_angstrom": {"As": [[4.234, 9.199, 0.694], [2.275, 11.51, 11.58], [3.18, 13.963, 5.993], [7.201, 13.709, 5.43], [4.305, 4.417, 0.488], [2.027, 12.188, 4.656], [13.176, 9.251, 11.996], [2.989, 10.345, 6.085], [1.01, 2.65, 13.013], [11.105, 5.352, 8.124], [7.431, 0.525, 11.101], [1.594, 11.114, 1.018], [6.631, 11.388, 6.043], [10.675, 7.263, 9.61]], "Ge": [[8.159, 7.06, 10.356], [8.632, 2.4, 9.812], [4.512, 12.181, 7.055], [0.75, 2.083, 8.867], [1.535, 6.488, 5.096], [14.148, 3.212, 10.907], [9.836, 11.436, 10.934], [3.987, 9.898, 12.53], [6.567, 3.568, 3.767], [0.654, 6.32, 8.844], [5.623, 1.33, 13.023], [5.023, 14.144, 4.318], [6.636, 5.458, 6.768], [2.648, 4.549, 12.872], [7.878, 9.09, 2.693], [9.027, 2.551, 0.835], [8.869, 6.278, 2.811], [0.387, 10.971, 13.101], [2.363, 7.585, 1.104], [7.458, 9.921, 13.508], [6.886, 13.182, 9.242], [2.338, 0.982, 11.714], [11.669, 0.423, 8.699], [10.074, 13.248, 2.827], [5.967, 10.398, 3.862], [12.471, 1.829, 3.23], [11.906, 11.966, 5.609], [9.1, 8.376, 6.681], [2.794, 4.93, 9.018], [13.448, 4.442, 2.604], [11.494, 6.487, 0.587], [4.116, 8.531, 8.45], [4.354, 4.555, 11.05], [5.567, 1.621, 2.651], [13.202, 6.15, 7.05], [0.751, 9.697, 6.967], [14.025, 12.697, 1.572]], "Se": [[11.96, 6.393, 2.945], [5.856, 11.46, 12.697], [4.315, 2.007, 10.77], [3.061, 13.329, 12.99], [4.831, 11.938, 9.427], [14.173, 4.622, 5.504], [9.749, 1.775, 7.88], [6.294, 0.438, 7.485], [13.287, 1.753, 7.331], [10.874, 9.079, 8.077], [9.05, 9.338, 11.807], [3.962, 6.244, 7.407], [1.153, 8.693, 9.146], [12.199, 11.152, 10.702], [9.145, 6.129, 0.339], [1.15, 14.219, 9.912], [13.259, 12.912, 13.553], [2.551, 2.973, 7.643], [5.942, 3.206, 5.981], [8.582, 10.851, 1.125]], "Te": [[9.013, 11.917, 8.531], [0.767, 9.135, 2.423], [1.298, 6.815, 13.119], [11.934, 9.018, 0.009], [6.106, 6.013, 3.122], [9.156, 3.384, 3.432], [4.671, 7.833, 10.992], [10.112, 3.446, 11.695], [12.218, 11.363, 2.96], [7.343, 0.379, 1.272], [7.075, 8.51, 8.353], [4.384, 12.188, 2.683], [9.592, 5.891, 6.02], [13.402, 8.256, 5.438], [3.502, 2.014, 1.122], [12.108, 1.568, 11.269], [12.643, 4.266, 14.193], [4.313, 8.544, 4.725], [6.305, 7.721, 0.089], [0.545, 0.55, 2.867], [9.311, 13.533, 12.422], [6.48, 3.924, 13.221], [1.993, 5.437, 2.594], [0.14, 12.269, 6.867], [11.094, 0.255, 5.084], [7.07, 4.48, 9.319], [13.261, 5.635, 10.785], [9.443, 10.037, 4.723], [11.228, 0.802, 1.091]]}}, "structure_relaxed_by_dft": {"cubic_cell_side_angstrom": 14.246, "positions_angstrom": {"As": [[4.29, 9.225, 0.704], [2.248, 11.512, 11.607], [3.098, 14.029, 5.971], [7.169, 13.918, 5.503], [4.289, 4.414, 0.376], [2.055, 12.22, 4.582], [13.184, 9.246, 11.893], [3.02, 10.371, 6.077], [0.978, 2.598, 13.009], [11.181, 5.221, 8.129], [7.42, 0.562, 11.075], [1.594, 11.021, 1.046], [6.627, 11.599, 6.08], [10.517, 7.046, 9.677]], "Ge": [[7.993, 6.818, 10.334], [8.616, 2.4, 9.717], [4.428, 12.217, 7.028], [0.75, 2.114, 8.835], [1.555, 6.718, 5.024], [14.151, 3.211, 10.894], [9.86, 11.446, 10.921], [3.974, 9.915, 12.534], [6.556, 3.609, 3.658], [0.656, 6.39, 8.934], [5.578, 1.277, 12.958], [4.973, 0.034, 4.36], [6.724, 5.456, 6.655], [2.563, 4.552, 12.795], [7.87, 9.132, 2.658], [8.996, 2.422, 0.717], [8.982, 6.219, 2.784], [0.371, 10.885, 13.116], [2.502, 7.537, 1.268], [7.518, 9.928, 13.466], [6.809, 13.23, 9.241], [2.291, 0.963, 11.709], [11.655, 0.452, 8.53], [10.034, 13.137, 2.898], [6.067, 10.598, 3.847], [12.498, 1.761, 3.286], [11.923, 11.853, 5.72], [9.081, 8.308, 6.723], [2.759, 4.973, 8.937], [13.618, 4.415, 2.592], [11.529, 6.388, 0.557], [3.971, 8.572, 8.395], [4.268, 4.619, 10.966], [5.531, 1.654, 2.58], [13.233, 6.273, 7.104], [0.731, 9.838, 7.062], [14.007, 12.576, 1.627]], "Se": [[12.136, 6.373, 2.899], [5.874, 11.463, 12.693], [4.264, 2.011, 10.753], [2.93, 13.333, 13.068], [4.741, 11.994, 9.406], [0.075, 4.82, 5.525], [9.746, 1.856, 7.763], [6.232, 0.593, 7.561], [13.276, 1.893, 7.28], [10.765, 8.944, 8.281], [9.109, 9.342, 11.781], [3.733, 6.336, 7.196], [1.254, 8.767, 9.206], [12.229, 11.204, 10.681], [9.181, 6.129, 0.284], [1.081, 14.222, 9.897], [13.168, 12.759, 13.626], [2.567, 2.974, 7.609], [5.955, 3.218, 5.878], [8.752, 10.792, 1.064]], "Te": [[8.901, 11.896, 8.541], [0.893, 9.086, 2.615], [1.223, 6.755, 13.379], [12.133, 8.901, 14.245], [6.214, 6.086, 3.095], [9.144, 3.361, 3.292], [4.557, 7.837, 10.979], [10.075, 3.458, 11.626], [12.205, 11.235, 3.02], [7.328, 0.275, 1.329], [6.999, 8.356, 8.372], [4.285, 12.302, 2.745], [9.65, 5.805, 6.032], [13.237, 8.507, 5.663], [3.491, 2.02, 1.003], [12.051, 1.562, 11.185], [12.565, 4.09, 0.026], [4.541, 8.667, 4.772], [6.31, 7.727, 14.217], [0.582, 0.499, 2.792], [9.257, 13.536, 12.426], [6.583, 3.803, 13.313], [2.407, 5.387, 2.793], [0.134, 12.393, 6.901], [11.145, 0.147, 5.132], [6.957, 4.398, 9.194], [13.321, 5.652, 10.901], [9.464, 9.965, 4.734], [11.209, 0.668, 1.154]]}}, "run_times": ["melt and quench on a learned NEP in LAMMPS, and an anneal on PET-MAD-S 1.6, 6 runs (100 atoms): 1,151 to 1,522 s each on 4 vCPUs (AMD EPYC).", "r²SCAN+rVV10 relaxation in VASP, 6 runs (100 atoms): 358 to 1,002 s each on 16 vCPUs (AMD EPYC, Intel Xeon).", "r²SCAN response to a field in VASP, 4 runs (100 atoms): 1,507 to 4,829 s each on 16 vCPUs (AMD EPYC, Intel Xeon).", "r²SCAN+rVV10 force constants in VASP, 4 runs (100 atoms): 490 to 792 s each on 16 vCPUs (AMD EPYC).", "r²SCAN+rVV10 elastic constants in VASP, 6 runs (100 atoms): 626 to 1,110 s each on 16 vCPUs (AMD EPYC, Intel Xeon).", "HSE06 levels in VASP, 4 runs (100 atoms): 219 to 263 s each on 16 vCPUs (AMD EPYC).", "r²SCAN optical spectrum in VASP, 4 runs (100 atoms): 426 to 732 s each on 16 vCPUs (AMD EPYC)."]}